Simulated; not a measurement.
{"formula": "Ba5P4", "space_group": "Cmce", "property": "quasiparticle band gap", "method": {"name": "G₀W₀ from r²SCAN, without phonons or spin–orbit coupling, but for the values that name the coupling", "program": "dft", "known_error": "In our tests on 44 semiconductors without heavy atoms, none an oxide, G₀W₀ from r²SCAN missed the measured band gap by 0.15 eV on average, and was more often too wide."}, "notes": ["For the gap with spin–orbit coupling, each band edge is moved as the coupling moves it in r²SCAN.", "The DFT code gives the quasiparticle levels, and our own scripts extrapolate them in plane waves and k-points and interpolate them onto a denser mesh of k-points.", "Coordinates of k are in the reciprocal axes of the conventional cell."], "caution": "Some of these results are doubtful; see the notes after them.", "values": {"band_gap_eV": 1.67, "gap_type": "indirect", "valence_top_at": "Γ", "conduction_bottom_at": "near k = (0.67, 0.4, 0)", "least_direct_gap_eV": 1.89, "least_direct_gap_at": "zone-boundary point k = (1, 0, 0)", "numerical_error_eV": 0.06, "quasiparticle_weight_at_valence_top": 0.74, "quasiparticle_weight_at_conduction_bottom": 0.77, "gap_between_the_same_states_in_r²SCAN_eV": 1.15, "gap_between_the_same_states_with_bare_exchange_eV": 6.6, "band_gap_with_spin_orbit_eV": 1.66, "conduction_bottom_with_spin_orbit_at": "near k = (0, 0.46, 0.12)", "least_direct_gap_with_spin_orbit_eV": 1.88}, "structure": {"cell": {"a": 16.526, "b": 8.346, "c": 8.429}, "sites": [["Ba", "4a", 0, 0, 0], ["Ba", "16g", 0.1471, 0.1686, 0.3359], ["P", "8d", 0.1975, 0, 0], ["P", "8f", 0, 0.0977, 0.5961]], "relaxed_in": "r²SCAN+rVV10", "starting_structure": "a calculated one from the Materials Project"}, "ground_state": {"method": "r²SCAN+rVV10", "program": "dft", "energy_above_hull_meV_per_atom": 0, "band_gap_eV": 1.12, "magnetic_order": "none"}, "notes_on_the_results": {"notes": ["G₀W₀ starts from r²SCAN without rVV10, whose gap on this structure is 1.15 eV.", "In r²SCAN+rVV10 the conduction-band bottom is at a point near k = (0, 0.4, 0.22), where G₀W₀'s band is too near its own bottom to tell which is lower.", "On 27 k-points, with the screening and the empty bands cut off at 100 eV, G₀W₀'s gap is an unconverged 1.59 eV. Extrapolating the mesh, from 6 and 27 points, changes that by +0.01 eV. Extrapolating the basis, by runs with harder PAW files and cutoffs of up to 260 eV on a coarser mesh, and by a remainder that is fitted to higher cutoffs in small cells, changes it by +0.07 eV. An edge lies between the mesh's points, where the correction is interpolated. The numerical error is about ±0.06 eV, mostly from the basis.", "Spin–orbit coupling changes r²SCAN's gap by under 0.02 eV."]}, "run_times": {"this_property": ["G₀W₀@r²SCAN quasiparticle energies with their ground state, 3 runs (18 atoms): from 23 s (1 k-point, 1,390 bands, 100 eV screening cutoff) to 91 s (6 k-points, 1,390 bands, 100 eV screening cutoff) on 4 vCPUs (AMD EPYC), summing to 2.5 min.", "G₀W₀@r²SCAN quasiparticle energies with their ground state, 2 runs (18 atoms): 47 s (3×3×3 k-mesh, 1,390 bands, 100 eV screening cutoff) and 60 s (1 k-point, 5,603 bands, 260 eV screening cutoff) on 60 vCPUs (AMD EPYC).", "G₀W₀@r²SCAN quasiparticle energies with their ground state (18 atoms, 1 k-point, 2,867 bands, 165 eV screening cutoff): 39 s on 16 vCPUs (AMD EPYC).", "r²SCAN+rVV10 single point with band energies (18 atoms, 3×3×3 k-mesh, bands at 8 k-points): 6 s on 16 vCPUs (AMD EPYC).", "r²SCAN+rVV10 single point with band energies (18 atoms, 3×3×3 k-mesh, bands at 2 k-points): 13 s on 4 vCPUs (AMD EPYC).", "r²SCAN single point (18 atoms, 3×3×3 k-mesh): 12 s on 4 vCPUs (AMD EPYC).", "r²SCAN single point (18 atoms, 90 k-points): 14 s on 16 vCPUs (AMD EPYC).", "r²SCAN single point with band energies, 2 runs (18 atoms, 3×3×3 k-mesh): 9 s (bands at 47 k-points) and 15 s (bands at 37 k-points) on 16 vCPUs (AMD EPYC).", "r²SCAN single point with band energies (18 atoms, 3×3×3 k-mesh, bands at 15 k-points): 23 s on 4 vCPUs (AMD EPYC).", "r²SCAN+SOC single point with band energies (18 atoms, 3×3×3 k-mesh, with a search for the band edges over many further k-points): 38 s on 16 vCPUs (AMD EPYC).", "r²SCAN single point with band energies (18 atoms, 3×3×3 k-mesh, bands at 2 k-points): 12 s on 4 vCPUs (AMD EPYC).", "Together these used 2.6 vCPU-hours."]}}